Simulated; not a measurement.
{"subject": "Diffusion of one Cu adatom on two layers of pseudomorphic Ag on Ru(0001)", "series": ["Adatoms on two layers of pseudomorphic Ag on Ru(0001), in which the adatom changes", "Cu adatoms on Ru(0001), with a pseudomorphic cap beneath them, in which the cap changes"], "substrate": "The cell has Ag₃₂Ru₄₈ and one adatom, in 10.79 × 10.79 Å at 60°, and is 24.0 Å high. It was cut from the hcp crystal (a = 2.697 Å in r²SCAN+rVV10, and r²SCAN+rVV10's c/a of 1.577), with close-packed rows along x, and its lowest 32 atoms are held. The added element's arrangement is a chosen model, begun on the sites that continue the metal's own stacking, and wasn't compared with others, such as mixed, clustered or misfitted ones. The clean slab was relaxed in each semilocal method, also from one random shake, which found nothing lower by over 0.02 eV. The lowest site's slab was also relaxed without its adatom. That found nothing lower in r²SCAN+rVV10 and PBEsol. It ended under that clean slab, by 0.51 eV in RPBE (with atoms moved by up to 1.3 Å). So there adsorption energies count from that reconstructed layer, which this cell's size may select, and whose arrangement the site may or may not share. The clean surface's other values, the changes from it and the names of places are of the first structure. No other reconstruction was tried, whatever the real face does.", "method": {"r²SCAN+rVV10": "Plane-wave PAW in the DFT code, with a cutoff of 450 eV (the middle of a smooth one), 3 × 3 k-points centred on Γ, Gaussian smearing of 0.15 eV extrapolated to zero, and a dipole correction. Sites and saddles were run without spin, unless a test of each found a lower magnetic state. Each site and saddle is converged to 0.03 eV/Å on DFT's own forces, and each saddle's DFT curvature along its path is negative or nearly zero, unless a doubt says otherwise. Forces had an SCF tolerance of 1e-6 eV an atom, which is looser than the default. Each energy had the default, and the program's search for lower electronic states.", "PBEsol": "Converged in the same way at its own lattice constant (-0.2%), with a cutoff of 420 eV. Its points began at r²SCAN+rVV10's, and it had no search of its own for other sites or paths.", "RPBE": "Converged in the same way at its own lattice constant (+1.4%), with a cutoff of 420 eV. r²SCAN+rVV10's points didn't give its barriers, so it had a search of its own, from those paths.", "search": "The learned potential PET-MAD-S v1.6.0, corrected to this case's 27 r²SCAN+rVV10 points, proposed the structures. From 6 unlike places it found 3 sites and traced 4 paths between sites, and 6 exchanges with one surface atom, of which DFT followed the lowest if it came within about 0.6 eV of the hops. Every energy here is DFT's, but which sites a saddle joins, and the stability of each point in other directions, rest on that corrected potential.", "left_out": "The energies have no zero-point or thermal part, and no spin–orbit coupling. The cell is neutral, and the surface has no defects but those named."}, "known_errors": ["No measurement on a strained, capped, alloyed or partly covered metal was compared. Against 87 measured barriers on flat faces, mostly of metals, r²SCAN+rVV10's median error is 26% (0.08 eV), more often too high than too low, which misses our mark of 20%. Between cases that share an adatom or a substrate and differ by over 0.1 eV, it has the right order in 169 of 186 pairs, with a mean error of 47% of the mean difference. The measurements have errors too, and those of different laboratories sometimes differ severalfold. On the 67 that all three have, the median errors are 25% in r²SCAN+rVV10, 26% in PBEsol and 19% in RPBE.", "Against 26 measured adsorption energies of metal atoms, nearly all on metals, r²SCAN+rVV10's median error is 26% (0.53 eV; always guessing the measured median gives 15%), and it binds too strongly in 21. That misses our mark of 10%.", "A harder search from other starts, begun on another potential, was made for 24 random cases of this sort. It changed none of 31 barriers by over 0.03 eV, and 2 more had a value in only one of the searches. Rearranged structures are only met by chance, and it met one over 0.1 eV below the usual search's lowest in 1 of those cases. In one its lowest site was 1.6 eV (20%) higher.", "In 15 random cases on flat metals, two more layers with a finer k-mesh and more vacuum changed barriers by a mean of 0.01 eV (2% of their mean size) and at most 0.03 eV, and adsorption energies by a mean of 0.04 eV (1% or less of their mean size) and at most 0.14 eV. In 1 case the larger cell gave no barrier. In one more the two cells' lowest sites were unlike structures, 2.8 eV apart.", "In 11 random cases on flat metals, a wider cell changed barriers by a mean of 0.01 eV (3% of their mean size) and at most 0.07 eV, and adsorption energies by a mean of 0.04 eV (1% of their mean size) and at most 0.11 eV. In one more the two cells' lowest sites were unlike structures, 1.1 eV apart."], "meanings": "An adsorption energy is from the clean slab and the free atom, and is negative where the atom binds. A barrier for hopping is the highest saddle on the lowest route that was found from the adatom's lowest site to a copy of it, less that site's energy. A structure counts as rearranged, and not as a site, if an atom of the slab has left its place, or if the adatom lies over 2 Å below where it would touch the slab from above (by covalent radii). In an exchange the adatom takes a surface atom's place, and that atom becomes the adatom. Its barrier also counts from the lowest site.", "doubts": ["Some of these results are doubtful; see the notes after them."], "energies_eV": {"barrier for hopping, in the easiest direction": {"r²SCAN+rVV10": 0.072, "PBEsol": 0.026}, "barrier for exchange with a surface atom": {"r²SCAN+rVV10": 0.673, "PBEsol": 0.805, "RPBE": 0.308}, "adsorption energy": {"r²SCAN+rVV10": -2.804, "PBEsol": -2.713, "RPBE": -2.32}}, "not_found": ["The barrier for hopping in the easiest direction isn't given in RPBE, as RPBE's lowest route is at its top mostly a shift of the whole reconstructed layer, and not a move of the adatom. That route's top lies 0.16 eV above the site."], "agreement_between_methods": ["The barrier for hopping spans 0.046 eV among these 2 methods, or 94% of their mean size.", "The adsorption energy spans 0.484 eV among these 3 methods, or 19% of their mean size.", "Of the easiest hop and exchange, the easiest hop is lower in r²SCAN+rVV10 and PBEsol.", "They agree on the sign of each energy that more than one of them gives."], "routes_in_r²SCAN+rVV10": {"barrier for hopping, in the easiest direction": "Routes of this height span the whole plane. On the corrected potential one of them has 4 moves, of 0.7, 0.8, 0.7 and 0.9 Å, and advances by (-2.7, 0.0) Å.", "barrier for exchange with a surface atom": "On the corrected potential the Ag atom that is pushed out ends 2.0 Å from where the adatom was."}, "sites_and_saddles_in_r²SCAN+rVV10": {"lowest site": {"place": "a bridge", "nearest_neighbours_A": "2 Ag at 2.51, 1 Ag at 2.66, 1 Ag at 2.67", "height_over_the_clean_slab's_outermost_atom_A": 1.98, "most_displaced_atom_of_the_slab": "Ag, by 0.64 Å", "adatom's_Bader_charge_e": 0.1, "adatom's_Hirshfeld_moment_muB": 0.0, "change_in_the_work_function_eV": -0.27, "atoms_around_the_adatom_A": "Cu 0.00 0.00 0.00; Ag -0.66 1.17 -2.12; Ag 0.69 -1.16 -2.12; Ag -1.98 -1.14 -1.37; Ag 2.00 1.15 -1.34; Ag -0.68 -3.48 -1.99; Ag -3.36 1.15 -1.99; Ag 0.69 3.50 -1.97; Ag 3.37 -1.15 -1.97"}, "saddle of the hop": {"energy_over_the_lowest_site_eV": 0.072, "place": "an hcp hollow (above an atom of the second layer)", "nearest_neighbours_A": "2 Ag at 2.52, 1 Ag at 2.55", "height_over_the_clean_slab's_outermost_atom_A": 1.93, "most_displaced_atom_of_the_slab": "Ag, by 0.14 Å", "adatom's_Bader_charge_e": 0.1, "adatom's_Hirshfeld_moment_muB": 0.0, "change_in_the_work_function_eV": -0.32, "adatom's_rough_share_of_the_motion_along_the_path": 0.55, "atoms_around_the_adatom_A": "Cu 0.00 0.00 0.00; Ag 0.09 -1.52 -2.01; Ag -1.28 0.85 -2.00; Ag 1.44 0.84 -1.93; Ag -2.60 -1.49 -1.79; Ag 2.78 -1.50 -1.84; Ag 0.08 3.17 -1.85"}, "saddle of the exchange": {"energy_over_the_lowest_site_eV": 0.673, "nearest_neighbours_A": "1 Ag at 2.45, 1 Ag at 2.48, 1 Ag at 2.52", "height_over_the_clean_slab's_outermost_atom_A": 1.78, "most_displaced_atom_of_the_slab": "Ag, by 2.10 Å, with its neighbours 1 Cu at 2.45, 1 Ag at 2.69, 1 Ag at 2.71, 1 Ag at 2.89, 1 Ag at 2.91 Å", "adatom's_Bader_charge_e": 0.09, "adatom's_Hirshfeld_moment_muB": 0.0, "change_in_the_work_function_eV": -0.21, "adatom's_rough_share_of_the_motion_along_the_path": 0.44, "atoms_around_the_adatom_A": "Cu 0.00 0.00 0.00; Ag -0.14 -2.45 0.05; Ag 1.26 0.77 -2.00; Ag -1.44 0.74 -1.93; Ag 2.41 -1.45 -0.95; Ag -2.66 -1.47 -0.98; Ag -0.10 3.16 -1.72"}, "end of the exchange": {"nearest_neighbours_A": "1 Ag at 2.44, 1 Ag at 2.59, 1 Ag at 2.61, 1 Ag at 2.63, 1 Ag at 2.65, 2 Ag at 2.67, 2 Ag at 2.72, 1 Ag at 2.74", "height_over_the_clean_slab's_outermost_atom_A": -0.46, "most_displaced_atom_of_the_slab": "Ag, by 2.00 Å, with its neighbours 1 Cu at 2.44, 1 Ag at 2.81, 1 Ag at 2.94, 1 Ag at 2.95 Å", "place": "in the place of the atom that it pushed out", "adatom's_Bader_charge_e": 0.1, "adatom's_Hirshfeld_moment_muB": 0.0, "change_in_the_work_function_eV": -0.35, "atoms_around_the_adatom_A": "Cu 0.00 0.00 0.00; Ag -0.34 -0.57 2.35; Ag -0.01 1.53 -2.10; Ag 1.34 -0.82 -2.08; Ag -1.37 -0.81 -2.10; Ag 1.31 2.26 0.47; Ag -1.34 2.25 0.51; Ag 2.62 -0.04 0.50; Ag -2.65 -0.04 0.61; Ag 1.29 -2.31 0.61; Ag -1.35 -2.34 0.42; Ag 2.68 1.52 -2.03; Ag -2.70 1.52 -2.00; Ag -0.01 -3.14 -2.03"}}, "in_the_other_searches": {"RPBE": {"lowest site": {"nearest_neighbours_A": "1 Ag at 2.53, 2 Ag at 2.73, 2 Ag at 2.87", "size_of_the_adatom's_moment_muB": 0.0}, "saddle of the easiest hop": {"nearest_neighbours_A": "1 Ag at 2.51, 1 Ag at 2.71, 1 Ag at 2.86, 2 Ag at 2.89, 1 Ag at 3.02", "size_of_the_adatom's_moment_muB": 0.0}}}, "clean_surface": {"work_function_eV": {"r²SCAN+rVV10": 4.69, "PBEsol": 4.76, "RPBE": 4.45}, "top_layer's_d_band_centre_from_the_Fermi_level_eV": {"r²SCAN+rVV10": {"Ag": -4.66}}}, "free_atom": {"moment_muB": {"r²SCAN+rVV10": 1.0, "PBEsol": 1.0, "RPBE": 1.0}}, "notes_on_the_results": {"doubts": ["The search in RPBE stopped at its limit of paths or time, with rival routes untraced, so a barrier may be too high, and the direction that is called the easiest is only the easiest that was found.", "RPBE converged on a lower minimum than the one given, which the search's last paths don't include, so it may have missed a lower site.", "The search met a structure in which the atom has gone beneath the surface, or displaced or reacted with its atoms, and which is 0.82 eV lower in RPBE. So any barriers are those of a metastable adatom, and the barrier to that structure, which wasn't calculated, may be lower.", "In RPBE a path between sites that is lower than the hop leads down into a rearranged structure, on the corrected potential. It wasn't counted as a hop, so the atom may well sink or react before it hops, and no rates are given.", "The separate search in RPBE gave a lower barrier for exchange with a surface atom. Its saddle isn't quite r²SCAN+rVV10's, so the difference may be a missed path's, and not the functional's."]}, "run_times": ["r²SCAN+rVV10 relaxation of a bulk metal in the DFT code (2 atoms): 12 s on 8 vCPUs (AMD EPYC).", "r²SCAN+rVV10 relaxation of a clean slab (80 atoms): 491 s on 16 vCPUs (AMD EPYC).", "search for sites and paths on the learned potential PET-MAD-S v1.6.0 (81 atoms): 490 s on 8 vCPUs (AMD EPYC).", "r²SCAN+rVV10 single points that steer the search in the DFT code, 5 runs (81 atoms): 87 to 701 s each on 16 vCPUs (AMD EPYC, Intel Xeon).", "search for sites and paths on the learned potential PET-MAD-S v1.6.0, corrected to the DFT points so far, 9 runs (81 atoms): 647 to 8,135 s each on 8 vCPUs (AMD EPYC, Intel Xeon).", "r²SCAN+rVV10 points that settle a minimum, and its search for lower states, in the DFT code, 4 runs (81 atoms): 658 to 1,343 s each on 16 vCPUs (AMD EPYC, Intel Xeon).", "r²SCAN+rVV10 points that settle a saddle, and its search for lower states, in the DFT code, 4 runs (81 atoms): 751 to 1,459 s each on 16 vCPUs (AMD EPYC, Intel Xeon).", "r²SCAN+rVV10 single point of a clean slab, with the search for lower states, in the DFT code (80 atoms): 722 s on 16 vCPUs (AMD EPYC).", "r²SCAN+rVV10 states of a free atom in the DFT code (1 atoms): 31 s on 8 vCPUs (AMD EPYC).", "r²SCAN+rVV10 single points for the adatom's vibrations in the DFT code, 2 runs (81 atoms): 326 to 615 s each on 16 vCPUs (AMD EPYC, AMD EPYC 9755).", "PBEsol relaxation of a bulk metal in the DFT code (2 atoms): 8 s on 8 vCPUs (AMD EPYC).", "PBEsol relaxation of a clean slab, 2 runs (80 atoms): 27 to 258 s each on 16 vCPUs (AMD EPYC).", "PBEsol single point of a clean slab, with the search for lower states, in the DFT code (80 atoms): 437 s on 16 vCPUs (AMD EPYC).", "PBEsol states of a free atom in the DFT code (1 atoms): 11 s on 8 vCPUs (AMD EPYC).", "PBEsol points that settle a minimum, and its search for lower states, in the DFT code, 3 runs (81 atoms): 379 to 482 s each on 16 vCPUs (AMD EPYC 9755, Intel Xeon).", "PBEsol points that settle a saddle, and its search for lower states, in the DFT code, 3 runs (81 atoms): 521 to 732 s each on 16 vCPUs (AMD EPYC 9755, Intel Xeon, Intel Xeon 6975P-C).", "RPBE relaxation of a bulk metal in the DFT code (2 atoms): 8 s on 8 vCPUs (AMD EPYC).", "RPBE relaxation of a clean slab, 2 runs (80 atoms): 24 to 247 s each on 16 vCPUs (AMD EPYC).", "RPBE single point of a clean slab, with the search for lower states, in the DFT code (80 atoms): 460 s on 16 vCPUs (AMD EPYC).", "RPBE states of a free atom in the DFT code (1 atoms): 11 s on 8 vCPUs (AMD EPYC).", "RPBE points that settle a minimum, and its search for lower states, in the DFT code, 19 runs (81 atoms): 248 to 1,443 s each on 16 vCPUs (AMD EPYC, AMD EPYC 9755, Intel Xeon, Intel Xeon 6975P-C).", "RPBE points that settle a saddle, and its search for lower states, in the DFT code, 32 runs (81 atoms): 111 to 4,042 s each on 16 vCPUs (AMD EPYC, Intel Xeon, Intel Xeon 6975P-C, Intel Xeon Platinum 8488C).", "RPBE single points that steer the search in the DFT code, 25 runs (81 atoms): 58 to 429 s each on 16 vCPUs (AMD EPYC, AMD EPYC 9755, Intel Xeon, Intel Xeon 6975P-C).", "search for sites and paths on the learned potential PET-MAD-S v1.6.0, corrected to the DFT points so far, 22 runs (81 atoms): 1,343 to 20,538 s each on 16 vCPUs (AMD EPYC, Intel Xeon).", "RPBE single points that steer the search in the DFT code, 30 runs (81 atoms): 10 to 29 s each on one H100.", "RPBE points that settle a minimum, and its search for lower states, in the DFT code, 4 runs (81 atoms): 36 to 45 s each on one H100.", "RPBE points that settle a saddle, and its search for lower states, in the DFT code, 16 runs (81 atoms): 35 to 68 s each on one H100.", "r²SCAN+rVV10 points that settle a minimum, and its search for lower states, in the DFT code (81 atoms): 57 s on one H100.", "PBEsol points that settle a minimum, and its search for lower states, in the DFT code (81 atoms): 49 s on one H100.", "r²SCAN+rVV10 relaxation of a clean slab (80 atoms): 14 s on one H100.", "r²SCAN+rVV10 single point of a clean slab, with the search for lower states, in the DFT code (80 atoms): 32 s on one H100.", "PBEsol relaxation of a clean slab (80 atoms): 17 s on one H100.", "PBEsol single point of a clean slab, with the search for lower states, in the DFT code (80 atoms): 22 s on one H100.", "RPBE relaxation of a clean slab (80 atoms): 13 s on one H100.", "RPBE single point of a clean slab, with the search for lower states, in the DFT code (80 atoms): 24 s on one H100."]}